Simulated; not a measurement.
{"formula": "MgCN2", "space_group": "R-3m", "property": "barrier to an ion's migration", "of": {"ion": "Mg", "charge": 2, "mechanism": "vacancy", "path": "the easiest"}, "method": {"name": "HSE06 in a supercell, on paths from nudged elastic bands in the learned potential PET-MAD", "program": "The DFT code, with UPET 0.3.1 and ASE 3.30 for the paths", "known_error": "In our tests on 21 barriers of charged defects in insulators, nearly all of them vacancies, HSE06 missed the measured one by 0.16 eV on average and was too low in 17, where r²SCAN missed by 0.13 eV."}, "notes": ["The barrier is the least energy, above the lowest form of one isolated vacancy, at which the hops that were found join into an endless path. The energy to make the vacancy, its binding to other defects, and zero-point motion are left out.", "The supercell has 64 atoms and repeats every 8.9 Å, with the crystal's lattice held. The vacancy is made by removing Mg²⁺, against a uniform background charge, so no polaron goes with it. The lattice is r²SCAN's, and HSE06's own could give another barrier. The potential has no notion of charge, so its own energies may be those of another charge.", "The potential's own values and the size corrections come from structures that the learned potential PET-MAD relaxed and DFT didn't. The potential was trained on r²SCAN, and has no notion of charge.", "Each energy has its own size correction, for the strain between the defect and its periodic copies, which the potential finds in a cell of 256 atoms. By a sum over point charges, the charge's interaction with its copies makes the barrier too high by about 0.7 eV divided by the static permittivity, which wasn't calculated.", "HSE06 samples the supercell's whole zone with one special k-point.", "Fixed settings of the search for hops, unless a run says otherwise: BFGS relaxes the defect's forms to 0.015 eV/Å or for 150 steps, whichever comes first. A band starts with 5 to 9 images between its ends, and has springs of 1 eV/Å² and the improved tangent. FIRE moves it to 0.3 eV/Å or for 25 steps, and then, with its top image climbing and looser limits for the others, to 0.04 eV/Å or for 80 steps. A band that passes a resting place is split there. A top image that hasn't settled is then moved on its own, by BFGS. A hop is given up if its ends relax to other places, if over 0.12 eV/Å is left on its top image, or if an atom jumps over 2.2 Å between images. In a larger cell BFGS relaxes each form and saddle to 0.01 eV/Å or for 110 steps, with a saddle kept from moving along its band. Any band still running 120 minutes into the search is stopped, and so is any relaxation at 180 minutes.", "Fixed settings of DFT's correction of a hop: it takes up to 10 quasi-Newton steps, which start from the potential's force constants and move no atom over 0.2 Å. They end once the next is predicted to change the energy by under 0.02 eV, or 0.06 after the last that is allowed, and that change is added. A saddle whose first forces reach 0.15 eV/Å (rms) is also tested by a step off it, if any step is left. HSE06 takes its own such steps after the semilocal functional's, from that one's geometry and force constants wherever it has settled the cell.", "The remaining notes are on the crystal's structure and ground state.", "The gap in r²SCAN is typically 20 to 30% too narrow, by our tests."], "caution": "Some of these results are doubtful; see the notes after them.", "structure": {"cell": {"a": 3.264, "c": 14.125}, "sites": [["Mg", "3a", 0, 0, 0], ["C", "3b", 0, 0, 0.5], ["N", "6c", 0, 0, 0.4134]], "relaxed_in": "r²SCAN", "starting_structure": "a calculated one from the Materials Project"}, "values": {"barrier_eV": 1.23, "path_crosses_the_crystal": "in the ab plane", "hops_calculated_in_DFT": [{"between": "two Mg sites", "length_Å": 3.26, "direction": "along a", "saddle_above_the_lowest_form_eV": 1.23}], "neighbours_of_the_moving_ion": {"at_the_limiting_saddle": "3 N at 1.95 to 2.11 Å, 1 more N at 2.36 Å and 4 C at 2.67 to 3.09 Å", "nearest_other_atom_there": "Mg at 2.73 Å", "nearest_N_there_had_they_not_moved": "1.57 to 2.14 Å", "nearest_N_when_it_is_on_its_lattice_site": "6 at 2.20 Å"}, "size_correction_in_the_barrier_eV": -0.09, "by_the_learned_potential_alone": {"barrier_eV": 1.23, "energies_along_the_limiting_hop_without_size_correction_eV": [0.0, 0.31, 0.9, 1.29, 1.32, 1.3, 0.91, 0.31, 0.0], "limiting_hop_bows_by_Å": 0.5}}, "ground_state": {"method": "r²SCAN", "program": "dft", "energy_above_hull_meV_per_atom": 0, "magnetic_order": "none"}, "notes_on_the_results": {"notes": ["For comparison, r²SCAN by the DFT code puts the limiting saddle 1.28 eV above the same form of the vacancy, with the same correction for the cell's size, where HSE06 has 1.23. The semilocal functional's forces were already small for the vacancy, which it left as the potential had relaxed it.", "On the vacancy as the potential had relaxed it, HSE06 found forces of 0.28 eV/Å (rms), and took 1 step, which moved atoms by up to 0.02 Å. On the saddle as r²SCAN had relaxed it, HSE06 found forces of 0.31 eV/Å (rms), and took 3 steps, which moved atoms by up to 0.32 Å.", "HSE06's barrier was sought only for the easiest path. In the semilocal functional, the easiest path takes 1.28 eV, and joining hops into one network in all three directions takes 3.77 eV, by a calculation that rests partly on structures which only the potential relaxed.", "In the supercell the potential has 1.32 eV for the saddle that limits its own easiest path, and on the same structures, with no atom moved, a second potential, PET-OMat, has 1.39 eV.", "The search follows a limited number of forms and hops, and can miss a lower path. Of 3 candidate hops, 2 were followed to a saddle.", "The remaining notes are on the crystal's structure and ground state.", "Learned potentials relaxed some other structures of this formula and put them higher, and DFT didn't calculate them, so one may still be lower."]}, "run_times": {"this_property": ["HSE06 single point, 7 runs: from 4 s (4 atoms, 108 k-points) to 22 s (63 atoms, 1 k-point, charged cell) on 16 vCPUs (AMD EPYC), summing to 2.0 min.", "r²SCAN single point, 4 runs: from 2 s (4 atoms, 108 k-points) to 12 s (63 atoms, 1 k-point, charged cell) on 4 vCPUs (AMD EPYC), summing to 37 s.", "The learned potential PET-MAD, relaxations and nudged elastic bands for a vacancy's hops (63 atoms, at least 2 paths, minima and saddles relaxed again with 255 atoms): 4.1 min on 16 vCPUs (AMD EPYC).", "The learned potential PET-MAD, finite-difference Hessian to precondition DFT's steps, 2 runs (63 atoms): 57 to 58 s each on 4 vCPUs (AMD EPYC).", "Together these used 1.8 vCPU-hours."]}}